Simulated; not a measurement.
{"formula": "ScTiSnC", "space_group": "P-3m1", "property": "plasma frequency and Fermi velocity", "method": {"name": "r²SCAN", "program": "The DFT code and BoltzTraP2 26.3.1", "known_error": "In our tests on 28 metals, its plasma frequencies missed the measured ones by 13% in the median and were mostly too high, most of all in the magnets Fe and FeSn, at 1.7 and 2.6 times the measured."}, "notes": ["BoltzTraP2 interpolated the bands from 198 irreducible k-points. The sums over the Fermi surface are at 300 K, without spin–orbit coupling. The plasma frequency is Drude's, unscreened. All electrons are taken to have one mean free path λ, which isn't calculated. Correlations that make electrons heavier are left out."], "structure": {"cell": {"a": 3.267, "c": 14.265}, "sites": [["Sc", "2d", "1/3", "2/3", 0.0857], ["Ti", "2d", "1/3", "2/3", 0.424], ["Sn", "2d", "1/3", "2/3", 0.7372], ["C", "1a", 0, 0, 0], ["C", "1b", 0, 0, 0.5]], "relaxed_in": "r²SCAN", "starting_structure": "a calculated one from the Open Quantum Materials Database"}, "values": {"plasma_frequency_eV": 3.66, "rms_fermi_velocity_1e5_m_per_s": 3.94, "resistivity_times_mean_free_path_1e-16_ohm_m2": 16.4, "lowest_plasma_frequency_eV": 1.87, "highest_plasma_frequency_eV": 4.28, "resistivity_times_mean_free_path_along_best_axis_1e-16_ohm_m2": 12.5, "resistivity_times_mean_free_path_along_worst_axis_1e-16_ohm_m2": 43.7}, "ground_state": {"method": "r²SCAN", "program": "dft", "energy_above_hull_meV_per_atom": 72, "magnetic_order": "none"}, "notes_on_the_results": {"notes": ["The plasma frequency is 4.28 eV in the ab plane and 1.87 along c, with a root mean square of 3.66. On their own k-mesh, these sums have 0.54 states per eV and atom at the Fermi level.", "The resistivity times λ is 12.5 × 10⁻¹⁶ Ω m² in the ab plane and 43.7 along c, with a harmonic mean of 16.4."]}, "run_times": {"this_property": ["r²SCAN single point with band energies (8 atoms, 432 k-points, bands at 88 k-points): 20 s on 4 vCPUs (Intel Xeon).", "r²SCAN single point with band energies, 2 runs (8 atoms, 432 k-points): 5 s (bands at 198 k-points) and 6 s (bands at 320 k-points) on 16 vCPUs.", "BoltzTraP2, band interpolation and Boltzmann transport, 2 runs (8 atoms, 6 bands): 4 s (88 irreducible k-points) and 5 s (198 irreducible k-points) on 4 vCPUs (AMD EPYC).", "Together these used 4.9 vCPU-minutes."]}}